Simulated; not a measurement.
{"title": "Selective deposition: binding and first reactions of RuCp₂ [bis(cyclopentadienyl)ruthenium] on amorphous Si₃N₄ with 4.3 NH₂ and 4.3 NH per nm²", "notation": "A star marks what is bound to the surface. Cp is cyclopentadienyl.", "series": [{"series": "Selective deposition: RuCp₂ [bis(cyclopentadienyl)ruthenium] on each surface", "what_changes": "the surface"}, {"series": "Selective deposition: each precursor on amorphous Si₃N₄ with 4.3 NH₂ and 4.3 NH per nm²", "what_changes": "the precursor"}], "method": {"slab": "The slab was cut from a glass that learned NEP potentials quenched from the melt, and that r²SCAN+rVV10 relaxed to zero stress. Its lower part is held, and the cut bonds there are capped with H. The learned PET-MAD-S 1.6 annealed both the glass and the slab's top, and r²SCAN+rVV10 then chose among several forms. For this record DFT relaxed all but the 39 held atoms of the slab's 105 (Si₃₁N₄₆H₂₈), in a periodic cell of 10.73 by 10.87 Å at 87° (1.16 nm²) that is 30 Å high.", "dft": "Plane-wave PAW DFT, with a cutoff of 510 eV (around which the plane waves fade out), the Γ point alone, Gaussian smearing of 0.01 eV and a dipole correction. Each gas is one molecule in a box, at the same cutoff. Structures were converged on r²SCAN+rVV10's own forces, to 0.03 eV/Å unless a doubt says otherwise, by our optimiser, in which a learned potential only chooses the next point. Each energy is then a single point with a search for lower electronic states, magnetic ones included. The values in HSE06-D3(BJ), optB88-vdW, rev-vdW-DF2 and ωB97M-V are such single points on r²SCAN+rVV10's structures, and not those methods' own minima or saddles.", "search_for_poses": "Poses of the whole molecule were proposed by the learned potential PET-MAD-S 1.6.0 and another learned potential, from 240 starts and by brief heating. DFT relaxed 7 of the lowest. The bound state is the lowest that stayed whole, of those and of the reactions' own starts, and a lower one may exist.", "search_for_reactions": "The sorts of reaction were chosen by rule, from the molecule's groups and the face's sites. Each was searched with the potential PET-MAD (PET-MAD-S 1.6, learned from r²SCAN without spin), with D3(BJ) added, from many docked starts at a few sites of each kind and from the lowest poses, by climbing from half-made bonds and by driving them. A second search with a learned potential proposed further paths. DFT followed the likeliest paths of the likeliest sorts, going by their tops and by how firmly their products are held. A product is its own path's, and a lower one may lie at another site. A saddle has a negative curvature in DFT, and was followed down on both sides. No barrier was searched for between the gas, the bound state and a path's own start. A lower path, or another reaction altogether, may exist.", "warnings": "The optimiser's points go through the program's interface for dynamics, which can warn of a trajectory's energy whenever the search jumps to an unrelated structure. A real change of electronic state at a given structure shows against its single point, and is then listed as a doubt.", "states": "All of these are r²SCAN+rVV10's, unless a key names another method. An atom's number is its place in the cell, and a bonded neighbour is any atom within about 1.3 times the sum of the covalent radii, which at a saddle can be a mere contact. Energies count from the surface before the step, with any arriving gas far away. An imaginary wavenumber is from DFT's curvature along a direction that the optimiser's model gave, so its size is a lower limit. A slab's gap and edges are those of the whole thin slab at its k-points, surface states and underside included, so they aren't the material's own. Where a molecule has no bound empty level, its LUMO is a state of its box. The dipole is the whole cell's, and is positive where its positive end is on top. Lists of vibrations hold the other atoms still, and so can give a smaller imaginary one. Positions are those of the molecule and the atoms that hold it, with the vacuum along +z."}, "known_errors": ["This method's transition states missed our check against measurements: r²SCAN+rVV10 put 18 of 19, mostly of small molecules on silicon and metals, lower against the gas than experiments do, and was off by 0.38 eV on average (76% of their mean size, or 3.7 decades in a rate at 250 °C), and rev-vdW-DF2 by 0.30 eV (59%). A second check judged r²SCAN+rVV10's mean errors by pass marks that we fixed beforehand. Its measurements are mostly of small molecules, and its desorptions mostly of weakly bound ones, near 200 K. The 55 free-energy barriers to desorption from metals were 22% off, mostly too high, which passes, but is no better than guessing one value for all (rev-vdW-DF2 was 30% off, mostly too low, and misses). Without Au and Ag r²SCAN+rVV10's error is 32%, which would miss. The 31 on bare oxides and graphite were 18% off, which passes (rev-vdW-DF2 was 29% off, and misses). The 20 prefactors of desorption were 1.5 decades off, mostly too high, which only just passes, but is no better than guessing one value for all. The 16 free-energy barriers to a first reaction on metals were 26% off, mostly too low, which misses (rev-vdW-DF2 was 26% off, mostly too low, and misses). The 14 free-energy barriers to a layer's decomposition on metals were 51% off, mostly too high, which misses, and is no better than guessing one value for all (rev-vdW-DF2 was 50% off, and misses). The worst was four times too high, in a perfect layer that left its fragments no free site, and 3 more layers gave no value. The 10 chances that a precursor reacts at a collision were 4.2 decades off, too high in 8, which misses, and is no better than guessing one value for all (rev-vdW-DF2 was 4.0 decades off, too high in 8, and misses). About half of those references are our estimates from the dose that saturates a face, whereas the calculation is for its best site. The 12 chances that H₂ or CH₄ reacts at a collision with a metal were 1.6 decades off, too high in 12, which passes (rev-vdW-DF2 was 1.0 decades off, too high in 10, and passes). The 43 full layers' densities were 27% off, which misses. On metals the outcome was right for 42 of 43 molecules that react on heating, and 18 of 27 that leave whole, which misses. Another 5 of its slowest cases hadn't ended. No rate was checked for a precursor of Mo, Ru or Hf, on a native oxide, or for any precursor on a layer.", "In r²SCAN+rVV10, 39 bound states moved by 0.02 eV on average (1% of the binding), and by 0.2 eV at most. The tops of 34 fastest reactions moved by 0.11 eV (11% of the barrier): four were lower by 0.1 to 0.5 eV, and three were higher, the worst by 0.8 and 1.2 eV. Once a slower reaction's top fell by 0.5 eV, which made it the fastest. Both searches share their potentials and their rules for sites, so they can miss the same path.", "Outside the rates, energies are electronic ones, extrapolated to no smearing, with no zero-point, thermal or entropy terms and no spin–orbit coupling. They hold for this slab and coverage, and the slab's size wasn't varied for this case.", "The face is one ideal slab, without steps, defects or impurities other than any that its description names, and it carries one such molecule in each cell.", "These are calculated steps on ideal slabs, and no forecast of whether or where a film grows, even where the methods agree. A rule that we built on such steps called 22 of 50 published cases of selective deposition rightly (44%), where always saying “no selectivity” gets 25.", "The Si₃N₄ slab isn't in its lowest form. The values here count from the slab as it was prepared, unless they say otherwise."], "doubts": ["This is one patch of 1.2 nm² of one glass, whose sites differ from each other and from other patches'. Its top has tetrahedra that share an edge, which may be unusually reactive."], "binding": {"value": {"quantity": "adsorption energy, which is negative where it binds. With its sign turned it's the barrier to desorption, if none lies in the way of adsorption", "eV": {"r²SCAN+rVV10": -0.82, "HSE06-D3(BJ)": -0.89, "optB88-vdW": -0.9, "rev-vdW-DF2": -0.7, "ωB97M-V": -0.9}, "agreement": "The slab's 5 methods with dispersion agree on the sign, and span 0.20 eV, or 24% of r²SCAN+rVV10's value."}, "relaxed_poses_above_the_lowest_in_r²SCAN+rVV10_eV": "0.00, 0.00, 0.00, 0.02, 0.02, 0.04, 0.04. These are the relaxations' own energies, before any search for a lower magnetic state.", "held_by": "no bond or hydrogen bond, going by distances", "shortest_distances_Å": {"its Ru to the face's H": 2.95}, "states": {"the surface alone": {"bonded_neighbours_Å": {"H87": "N68 1.01", "H102": "N100 1.01"}, "bader_charges_e": {"H87": 0.39, "H102": 0.38}, "gap_eV": {"r²SCAN+rVV10": 3.77, "HSE06-D3(BJ)": 4.4}, "band_edges_from_the_vacuum_eV": {"r²SCAN+rVV10": {"highest_filled": -4.53, "lowest_empty": -0.76}, "HSE06-D3(BJ)": {"highest_filled": -5.15, "lowest_empty": -0.75}}, "dipole_e_Å": 0.48}, "the free molecule": {"bonded_neighbours_Å": {"Ru106": "10 C at 2.18 to 2.18", "H125": "C120 1.08"}, "bader_charges_e": {"Ru106": 0.66, "H125": 0.04}, "homo_lumo_gap_eV": {"r²SCAN+rVV10": 4.29, "HSE06-D3(BJ)": 5.16}}, "the bound molecule": {"bonded_neighbours_Å": {"H87": "N68 1.01", "H102": "N100 1.02", "Ru106": "10 C at 2.18 to 2.19", "H125": "C120 1.08"}, "bader_charges_e": {"H87": 0.39, "H102": 0.39, "Ru106": 0.65, "H125": 0.09, "sum over the atoms from the gas": 0.0}, "gap_eV": {"r²SCAN+rVV10": 3.81, "HSE06-D3(BJ)": 4.44}, "dipole_e_Å": 0.57}}, "vibrations": {"method": "r²SCAN+rVV10, harmonic, with imaginary wavenumbers written as negative", "moving_atoms": "C10H10Ru", "zero_point_energy_less_the_reactants_eV": 0.03, "wavenumbers_per_cm": [3234, 3233, 3227, 3222, 3221, 3216, 3212, 3207, 3206, 3199, 1434, 1433, 1432, 1430, 1384, 1382, 1364, 1362, 1275, 1270, 1120, 1118, 1076, 1071, 1064, 1059, 1021, 1017, 1009, 1004, 922, 908, 903, 891, 867, 860, 850, 847, 841, 835, 823, 820, 816, 813, 610, 606, 601, 599, 455, 453, 393, 392, 383, 332, 163, 159, 86, 81, 59, 48, 42, 25, 23]}, "positions_Å": "N68 7.96 11.25 12.90; H87 7.79 10.67 13.71; N100 7.03 7.65 14.04; H102 7.63 7.72 14.85; Ru106 9.47 7.98 17.14; C107 8.98 6.10 18.14; C108 10.40 6.31 18.19; C109 10.89 6.35 16.85; C110 9.79 6.16 15.97; C111 8.61 6.01 16.76; H112 8.32 6.02 18.98; H113 10.99 6.42 19.09; H114 11.93 6.48 16.57; H115 9.83 6.12 14.89; H116 7.61 5.82 16.39; C117 9.92 9.85 18.16; C118 8.50 9.68 18.10; C119 8.12 9.64 16.73; C120 9.30 9.79 15.93; C121 10.41 9.92 16.82; H122 10.51 9.92 19.06; H123 7.84 9.59 18.95; H124 7.11 9.53 16.35; H125 9.37 9.79 14.86; H126 11.44 10.04 16.52"}, "reactions": [{"sort": "exchange of its C₅H₅ with the face's N–H", "equation": "N–H* + RuCp₂ → N–Ru(C₅H₅)* + CpH", "reacting_bonds": {"where_the_path's_search_began": "at an NH₂ bonded to one Si, with that group's own hydrogen", "bonds_to_form": ["H102–C111", "Ru106–N100"], "bonds_to_break": ["N100–H102"], "bonds_free_to_break_or_stay": ["Ru106–C107", "Ru106–C108", "Ru106–C109", "Ru106–C110", "Ru106–C111"]}, "outcome": "One saddle was found on the path.", "values": [{"quantity": "barrier, from the bound molecule to the highest saddle", "eV": {"r²SCAN+rVV10": 2.57, "HSE06-D3(BJ)": 2.75, "optB88-vdW": 2.37, "rev-vdW-DF2": 2.42, "ωB97M-V": 3.02}, "agreement": "The slab's 5 methods with dispersion span 0.65 eV, or 25% of r²SCAN+rVV10's value."}, {"quantity": "energy of the highest saddle, from the reactants apart", "eV": {"r²SCAN+rVV10": 1.76, "HSE06-D3(BJ)": 1.86, "optB88-vdW": 1.47, "rev-vdW-DF2": 1.72, "ωB97M-V": 2.13}, "agreement": "The slab's 5 methods with dispersion agree on the sign, and span 0.66 eV, or 37% of r²SCAN+rVV10's value."}, {"quantity": "reaction energy with all the products on the surface, from the reactants apart", "eV": {"r²SCAN+rVV10": 0.98, "HSE06-D3(BJ)": 1.11, "optB88-vdW": 0.73, "rev-vdW-DF2": 0.98, "ωB97M-V": 1.21}, "agreement": "The slab's 5 methods with dispersion agree on the sign, and span 0.48 eV, or 49% of r²SCAN+rVV10's value."}, {"quantity": "reaction energy with the by-product in the gas, from the reactants apart", "eV": {"r²SCAN+rVV10": 1.96, "HSE06-D3(BJ)": 1.93, "optB88-vdW": 1.65, "rev-vdW-DF2": 1.85, "ωB97M-V": 2.05}, "agreement": "The slab's 5 methods with dispersion agree on the sign, and span 0.40 eV, or 20% of r²SCAN+rVV10's value."}, {"quantity": "desorption energy of the by-product, which includes the surface's relaxation afterwards, with no barrier searched for", "eV": {"r²SCAN+rVV10": 0.98, "HSE06-D3(BJ)": 0.82, "optB88-vdW": 0.92, "rev-vdW-DF2": 0.87, "ωB97M-V": 0.84}, "agreement": "The slab's 5 methods with dispersion agree on the sign, and span 0.16 eV, or 16% of r²SCAN+rVV10's value."}], "states": [{"state": "the path's start", "is": "a minimum", "energy_eV": -0.74, "lengths_Å": {"H102–C111": 2.71, "Ru106–N100": 4.11, "N100–H102": 1.01, "Ru106–C107": 2.18, "Ru106–C108": 2.17, "Ru106–C109": 2.17, "Ru106–C110": 2.2, "Ru106–C111": 2.2}, "bonded_neighbours_Å": {"N100": "H101 1.01, H102 1.01, Si64 1.73", "H102": "N100 1.01", "Ru106": "10 C at 2.17 to 2.20", "C107": "H112 1.08, C111 1.43, C108 1.43, Ru106 2.18", "C108": "H113 1.08, C107 1.43, C109 1.43, Ru106 2.17", "C109": "H114 1.08, C110 1.43, C108 1.43, Ru106 2.17", "C110": "H115 1.08, C111 1.43, C109 1.43, Ru106 2.20", "C111": "H116 1.08, C110 1.43, C107 1.43, Ru106 2.20"}, "bader_charges_e": {"N100": -1.58, "H102": 0.4, "Ru106": 0.65, "C107": -0.11, "C108": -0.11, "C109": -0.12, "C110": -0.12, "C111": -0.12, "sum over the atoms from the gas": 0.0}, "gap_eV": {"r²SCAN+rVV10": 3.76, "HSE06-D3(BJ)": 4.38}, "dipole_e_Å": 0.61}, {"state": "the saddle", "is": "a saddle", "energy_eV": 1.76, "lengths_Å": {"H102–C111": 1.27, "Ru106–N100": 2.16, "N100–H102": 1.48, "Ru106–C107": 2.29, "Ru106–C108": 2.12, "Ru106–C109": 2.6, "Ru106–C110": 3.13, "Ru106–C111": 2.98}, "angles_deg": {"N100–H102–C111": 150, "Ru106–C111–H102": 61, "H102–N100–Ru106": 90, "C107–Ru106–N100": 83, "C108–Ru106–N100": 111, "C109–Ru106–N100": 94, "C110–Ru106–N100": 69, "C111–Ru106–N100": 60}, "imaginary_wavenumber_per_cm": 929, "bonded_neighbours_Å": {"N100": "H101 1.02, Si64 1.74, Ru106 2.16", "H102": "C111 1.27", "Ru106": "C121 2.11, C117 2.12, C108 2.12, C120 2.16, C118 2.22, C119 2.23, C107 2.29, N100 2.16", "C107": "H112 1.08, C108 1.42, C111 1.48, Ru106 2.29", "C108": "H113 1.08, C107 1.42, C109 1.44, Ru106 2.12", "C109": "H114 1.08, C110 1.39, C108 1.44", "C110": "H115 1.08, C109 1.39, C111 1.44", "C111": "H116 1.09, H102 1.27, C110 1.44, C107 1.48"}, "bader_charges_e": {"N100": -1.59, "H102": 0.28, "Ru106": 0.78, "C107": -0.13, "C108": -0.11, "C109": -0.13, "C110": -0.04, "C111": -0.13}, "gap_eV": {"r²SCAN+rVV10": 2.11, "HSE06-D3(BJ)": 3.11}, "dipole_e_Å": 0.52}, {"state": "the path's end", "is": "a minimum", "energy_eV": 0.98, "lengths_Å": {"H102–C111": 1.09, "Ru106–N100": 2.12, "N100–H102": 2.56, "Ru106–C107": 2.21, "Ru106–C108": 2.12, "Ru106–C109": 2.14, "Ru106–C110": 2.24, "Ru106–C111": 2.77}, "bonded_neighbours_Å": {"N100": "H101 1.02, Si64 1.70, Ru106 2.12", "H102": "C111 1.09", "Ru106": "N100 2.12, 9 C at 2.12 to 2.28", "C107": "H112 1.08, C108 1.42, C111 1.51, Ru106 2.21", "C108": "H113 1.08, C107 1.42, C109 1.44, Ru106 2.12", "C109": "H114 1.08, C110 1.42, C108 1.44, Ru106 2.14", "C110": "H115 1.08, C109 1.42, C111 1.52, Ru106 2.24", "C111": "H102 1.09, H116 1.11, C107 1.51, C110 1.52"}, "bader_charges_e": {"N100": -1.63, "H102": 0.03, "Ru106": 0.9, "C107": -0.1, "C108": -0.11, "C109": -0.11, "C110": -0.1, "C111": 0.08}, "gap_eV": {"r²SCAN+rVV10": 2.49, "HSE06-D3(BJ)": 3.59}, "dipole_e_Å": 0.91}, {"state": "the surface after the step", "is": "a minimum", "lengths_Å": {"Ru106–N100": 1.96}, "bonded_neighbours_Å": {"N100": "H101 1.01, Si64 1.69, Ru106 1.96", "Ru106": "N100 1.96, N55 2.46, C117 2.10, C118 2.10, C121 2.12, C119 2.15, C120 2.19"}, "bader_charges_e": {"N100": -1.64, "Ru106": 0.74}, "gap_eV": {"r²SCAN+rVV10": 2.41, "HSE06-D3(BJ)": 3.66}, "band_edges_from_the_vacuum_eV": {"r²SCAN+rVV10": {"highest_filled": -4.38, "lowest_empty": -1.97}, "HSE06-D3(BJ)": {"highest_filled": -5.1, "lowest_empty": -1.43}}, "dipole_e_Å": 0.31, "other_bonds_since_the_reactants": "N55–Ru106 formed"}, {"state": "the leaving gas", "is": "a molecule of C₅H₆", "lengths_Å": {"H102–C111": 1.1}, "bonded_neighbours_Å": {"H102": "C111 1.10", "C107": "H112 1.08, C108 1.35, C111 1.50", "C108": "H113 1.08, C107 1.35, C109 1.46", "C109": "H114 1.08, C110 1.35, C108 1.46", "C110": "H115 1.08, C109 1.35, C111 1.50", "C111": "H116 1.10, H102 1.10, C110 1.50, C107 1.50"}, "bader_charges_e": {"H102": 0.03, "C107": -0.05, "C108": -0.04, "C109": -0.04, "C110": -0.05, "C111": 0.02}, "homo_lumo_gap_eV": {"r²SCAN+rVV10": 4.15, "HSE06-D3(BJ)": 5.0}}], "vibrations_at_its_top": {"method": "r²SCAN+rVV10, harmonic, with imaginary wavenumbers written as negative", "moving_atoms": "C10H12NRu", "zero_point_energy_less_the_reactants_eV": -0.1, "wavenumbers_per_cm": [3455, 3222, 3215, 3207, 3200, 3199, 3188, 3182, 3172, 3162, 3122, 1552, 1459, 1447, 1430, 1424, 1381, 1377, 1368, 1334, 1304, 1281, 1247, 1122, 1104, 1096, 1092, 1085, 1064, 1058, 1022, 1015, 1011, 1008, 959, 955, 927, 907, 897, 880, 854, 846, 841, 834, 824, 809, 794, 789, 749, 699, 649, 598, 594, 580, 472, 443, 424, 378, 346, 303, 275, 201, 157, 148, 121, 105, 89, 82, 63, 36, 32, -923]}, "positions_Å": {"the saddle": "Si64 7.87 7.50 12.59; N100 7.19 7.41 14.19; H101 7.13 6.41 14.38; H102 8.47 7.64 14.90; Ru106 6.12 8.11 15.93; C107 8.11 7.69 16.98; C108 7.45 8.88 17.39; C109 7.88 9.92 16.49; C110 8.94 9.45 15.73; C111 9.10 8.03 15.93; H112 8.13 6.77 17.54; H113 6.94 9.05 18.33; H114 7.52 10.94 16.50; H115 9.50 10.01 14.99; H116 10.07 7.55 15.90; C117 4.67 6.60 16.27; C118 4.12 7.43 15.24; C119 3.99 8.74 15.73; C120 4.42 8.75 17.10; C121 4.82 7.43 17.44; H122 4.86 5.54 16.21; H123 3.88 7.10 14.24; H124 3.63 9.60 15.18; H125 4.43 9.61 17.75; H126 5.20 7.10 18.40", "the surface after the step": "N55 8.93 8.86 12.58; Si64 7.88 7.44 12.56; N100 7.10 7.62 14.05; H101 6.43 6.98 14.46; Ru106 8.28 8.89 14.95; C117 8.24 8.53 17.03; C118 7.51 9.72 16.72; C119 8.43 10.67 16.15; C120 9.72 10.08 16.10; C121 9.60 8.75 16.60; H122 7.85 7.63 17.48; H123 6.46 9.89 16.90; H124 8.17 11.67 15.82; H125 10.61 10.48 15.65; H126 10.41 8.03 16.68"}}], "rates": {"about": "Rates are by transition-state theory, from each named method's energies on r²SCAN+rVV10's structures, with a value for each temperature. The spread is the range of the methods' logarithms. rev-vdW-DF2 and optB88-vdW are close kin, so their agreement shows little. Gases are ideal, with their translation, rigid rotation, symmetry number and spin. Calculated vibrations are r²SCAN+rVV10's harmonic ones, of the whole molecule and of the surface's light atoms that it engages. A small imaginary one counts as real, and any under 50 cm⁻¹ is raised to that. Every site is taken to cover 0.2 nm², to match the calculated one, to ignore its neighbours and to trap each molecule that strikes it while it's empty. Desorption follows from that by detailed balance. “At once” marks a constant over kT/h, about 10¹³ s⁻¹, where this theory fails and no spread is given. A reaction's rate is how fast an unreacted site is converted for good, if that were its only reaction. A product can fall back until its by-product leaves, or until a further step uses it up, which is assumed to take a second. Only the time that a site spends unreacted is counted, so a rate can exceed that step's. The rate includes the wait for a molecule, so it can't exceed the collisions, and methods that all reach that limit may still differ on the barrier. Tunnelling, other conformers and a weakly bound molecule's free gliding are left out, so the spread isn't the whole error. These are single steps on an ideal face, and not rates of growth.", "celsius": [150, 250, 350, 450], "gas_pressure_Pa": 10, "log10_collisions_with_a_site_per_second": [4.2, 4.2, 4.1, 4.1], "the_whole_molecule": {"vibrations": "calculated", "entropy_of_adsorption_J_per_mol_K_at_250_C_and_1_bar": -164, "desorption": {"log10_prefactor_per_second_at_250_C": 16.5, "arrhenius_activation_energy_eV_at_250_C": {"r²SCAN+rVV10": 0.7, "rev-vdW-DF2": 0.58, "optB88-vdW": 0.78, "HSE06-D3(BJ)": 0.78, "ωB97M-V": 0.78}, "log10_rate_constant_per_second": {"r²SCAN+rVV10": [8.2, 9.8, 10.9, 11.6], "rev-vdW-DF2": [9.6, 10.9, 11.8, 12.4], "optB88-vdW": [7.2, 9.0, 10.2, 11.0], "HSE06-D3(BJ)": [7.3, 9.1, 10.2, 11.1], "ωB97M-V": [7.2, 9.0, 10.2, 11.0], "spread": [2.4, 1.9, 1.6, 1.4]}}, "log10_share_of_sites_taken_if_it_did_not_react": {"r²SCAN+rVV10": [-3.9, -5.6, -6.7, -7.5], "rev-vdW-DF2": [-5.4, -6.8, -7.7, -8.3], "optB88-vdW": [-3.0, -4.8, -6.1, -6.9], "HSE06-D3(BJ)": [-3.0, -4.9, -6.1, -7.0], "ωB97M-V": [-3.0, -4.8, -6.1, -6.9], "spread": [2.4, 2.0, 1.6, 1.4]}}, "reactions": [{"equation": "N–H* + RuCp₂ → N–Ru(C₅H₅)* + CpH", "vibrations": "calculated", "over_its_transition_state_from_the_bound_molecule": {"log10_prefactor_per_second_at_250_C": 12.0, "arrhenius_activation_energy_eV_at_250_C": {"r²SCAN+rVV10": 2.44, "rev-vdW-DF2": 2.28, "optB88-vdW": 2.23, "HSE06-D3(BJ)": 2.61, "ωB97M-V": 2.89}, "log10_rate_constant_per_second": {"r²SCAN+rVV10": [-17.0, -11.5, -7.7, -5.0], "rev-vdW-DF2": [-15.2, -10.0, -6.5, -3.9], "optB88-vdW": [-14.6, -9.5, -6.1, -3.6], "HSE06-D3(BJ)": [-19.1, -13.2, -9.1, -6.2], "ωB97M-V": [-22.4, -15.8, -11.3, -8.1], "spread": [7.8, 6.3, 5.2, 4.5]}}, "log10_reverse_rate_constant_per_second": {"r²SCAN+rVV10": [5.5, 7.0, 8.0, 8.8], "rev-vdW-DF2": [5.9, 7.3, 8.3, 9.0], "optB88-vdW": [5.9, 7.4, 8.3, 9.0], "HSE06-D3(BJ)": [5.9, 7.3, 8.3, 9.0], "ωB97M-V": [3.9, 5.7, 6.9, 7.8], "spread": [2.0, 1.7, 1.4, 1.2]}, "desorption_of_its_by_product": {"log10_prefactor_per_second_at_250_C": 18.4, "arrhenius_activation_energy_eV_at_250_C": {"r²SCAN+rVV10": 0.85, "rev-vdW-DF2": 0.74, "optB88-vdW": 0.79, "HSE06-D3(BJ)": 0.69, "ωB97M-V": 0.7}, "log10_rate_constant_per_second": {"r²SCAN+rVV10": [8.2, 10.2, 11.5, 12.4], "rev-vdW-DF2": [9.6, 11.3, 12.4, "at once"], "optB88-vdW": [9.0, 10.8, 12.0, 12.8], "HSE06-D3(BJ)": [10.2, 11.8, 12.8, "at once"], "ωB97M-V": [10.0, 11.6, 12.7, "at once"], "spread": [2.0, 1.6, 1.3, null]}}, "log10_chance_that_a_colliding_molecule_reacts_before_it_leaves": {"r²SCAN+rVV10": [-25.2, -21.3, -18.6, -16.6], "rev-vdW-DF2": [-24.8, -20.9, -18.3, -16.3], "optB88-vdW": [-21.8, -18.5, -16.3, -14.6], "HSE06-D3(BJ)": [-26.4, -22.2, -19.4, -17.3], "ωB97M-V": [-29.6, -24.8, -21.5, -19.2], "spread": [7.8, 6.3, 5.2, 4.6]}, "log10_rate_per_site_per_second": {"r²SCAN+rVV10": [-21.0, -17.1, -14.4, -12.5], "rev-vdW-DF2": [-20.6, -16.8, -14.1, -12.2], "optB88-vdW": [-17.6, -14.3, -12.1, -10.5], "HSE06-D3(BJ)": [-22.2, -18.1, -15.2, -13.2], "ωB97M-V": [-25.4, -20.6, -17.4, -15.0], "spread": [7.8, 6.3, 5.3, 4.5]}}]}, "run_times": ["placing of the adsorbate's starts, by geometry alone: 5 s on 4 vCPUs (Intel Xeon).", "relaxations with a learned potential, and not DFT, 2 runs (126 atoms): 1 to 71 s each on one shared H100.", "anneals by molecular dynamics, and relaxations with a learned potential, and not DFT, 3 runs (115 to 126 atoms): 13 to 38 s each on one shared H100.", "search for poses with the learned potential PET-MAD-S 1.6.0 and D3 (126 atoms): 2,277 s on 16 vCPUs (AMD EPYC).", "r²SCAN+rVV10 relaxation, with the learned potential PET-MAD choosing the steps, 15 runs (105 to 126 atoms): 33 to 204 s each on 16 vCPUs (AMD EPYC, Intel Xeon).", "r²SCAN+rVV10 single point, with a search for lower electronic states, 17 runs (105 to 126 atoms): 37 to 151 s each on 16 vCPUs (AMD EPYC, Intel Xeon).", "r²SCAN+rVV10 relaxation of a molecule in the DFT code, with the learned potential PET-MAD choosing the steps, 3 runs (11 to 21 atoms): 38 to 41 s each on 8 vCPUs (AMD EPYC).", "r²SCAN+rVV10 single point of a molecule in the DFT code, with a search for lower electronic states, 3 runs (11 to 21 atoms): 45 to 60 s each on 8 vCPUs (AMD EPYC).", "search for the step's paths with the learned potential PET-MAD and D3(BJ) (126 atoms): 15,239 s on 16 vCPUs (AMD EPYC).", "first guesses at the step's saddles with the learned potential PET-MAD and D3(BJ) (126 atoms): 379 s on 16 vCPUs (Intel Xeon).", "searches for saddles and their ends with a learned potential, and not DFT, 3 runs (126 atoms): 38 to 466 s each on one shared H100.", "turning groups about their bonds, with no energies: 3 s on 4 vCPUs (AMD EPYC).", "checks of the proposed structures with the learned potential PET-MAD and D3(BJ) (126 atoms): 923 s on 8 vCPUs (AMD EPYC).", "r²SCAN+rVV10 search for saddles and their ends in the DFT code, with the learned potential PET-MAD choosing the steps, 2 runs (126 atoms): 857 to 1,625 s each on 16 vCPUs (AMD EPYC).", "r²SCAN+rVV10 search for saddles and their ends in the DFT code, with the learned potential PET-MAD choosing the steps, 2 runs (126 atoms): 244 to 277 s each on one H200.", "rev-vdW-DF2 single point, with a search for lower electronic states, 3 runs (105 to 126 atoms): 24 to 47 s each on 16 vCPUs (AMD EPYC, Intel Xeon).", "optB88-vdW single point, with a search for lower electronic states, 3 runs (105 to 126 atoms): 27 to 54 s each on 16 vCPUs (AMD EPYC).", "HSE06-D3(BJ) single point, with a search for lower electronic states, 3 runs (105 to 126 atoms): 12 to 21 s each on one H200.", "ωB97M-V single point, with a search for lower electronic states, 3 runs (105 to 126 atoms): 22 to 30 s each on one H200.", "rev-vdW-DF2 single point of a molecule in the DFT code, with a search for lower electronic states, 3 runs (11 to 21 atoms): 24 to 31 s each on 8 vCPUs (AMD EPYC, Intel Xeon).", "optB88-vdW single point of a molecule in the DFT code, with a search for lower electronic states, 3 runs (11 to 21 atoms): 22 to 29 s each on 8 vCPUs (AMD EPYC).", "HSE06-D3(BJ) single point of a molecule in the DFT code, with a search for lower electronic states (21 atoms): 8 s on one H200.", "ωB97M-V single point of a molecule in the DFT code, with a search for lower electronic states (21 atoms): 20 s on one H200.", "HSE06-D3(BJ) single point of a molecule in the DFT code, with a search for lower electronic states, 2 runs (11 atoms): 31 to 37 s each on 8 vCPUs (AMD EPYC, Intel Xeon).", "ωB97M-V single point of a molecule in the DFT code, with a search for lower electronic states, 2 runs (11 atoms): 88 to 99 s each on 8 vCPUs (AMD EPYC).", "rev-vdW-DF2 single points on 5 structures in the DFT code, with a search for lower electronic states (126 atoms): 260 s on 16 vCPUs (AMD EPYC).", "optB88-vdW single points on 5 structures in the DFT code, with a search for lower electronic states (126 atoms): 247 s on 16 vCPUs (AMD EPYC).", "HSE06-D3(BJ) single points on 5 structures in the DFT code, with a search for lower electronic states (126 atoms): 94 s on one H200.", "ωB97M-V single points on 5 structures in the DFT code, with a search for lower electronic states (126 atoms): 158 s on one H200.", "rev-vdW-DF2 single points on 4 structures in the DFT code, with a search for lower electronic states (126 atoms): 208 s on 16 vCPUs (AMD EPYC).", "optB88-vdW single points on 4 structures in the DFT code, with a search for lower electronic states (126 atoms): 197 s on 16 vCPUs (AMD EPYC).", "HSE06-D3(BJ) single points on 4 structures in the DFT code, with a search for lower electronic states (126 atoms): 56 s on one H100.", "ωB97M-V single points on 4 structures in the DFT code, with a search for lower electronic states (126 atoms): 118 s on one H200.", "r²SCAN+rVV10 force constants by finite differences in the DFT code, 10 runs (105 to 126 atoms): 139 to 882 s each on 16 vCPUs (AMD EPYC, Intel Xeon).", "r²SCAN+rVV10 force constants by finite differences in the DFT code, 2 runs (11 to 21 atoms): 426 to 1,027 s each on 8 vCPUs (AMD EPYC, Intel Xeon)."]}